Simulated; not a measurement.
{"material": "amorphous Ge₅₀Se₃₈Te₁₂", "nominal_atomic_percent": {"Ge": 50.0, "Se": 38.0, "Te": 12.0}, "how_its_cells_were_made": "A learned potential (a NEP) cooled 6 melts of about 100 atoms (starting temperature 1200 K) at 0.7 K/ps, under 0.3 GPa, and another, PET-MAD, annealed them. VASP, in r²SCAN+rVV10 without spin, then relaxed each glass's atoms and volume at 0 K. The melts were cooled under a load, which was chosen to bring six trial glasses near their measured densities. So fast a quench leaves more disorder than a real glass has, and the composition may really crystallise or unmix.", "cells": 6, "density": {"method": "The volume that VASP's r²SCAN+rVV10 gave after the learned potential's quench.", "known_error": "It was about 4% under the measured density in 32 chalcogenide glasses and films.", "g_per_cm3": 4.96}, "thermal_conductivity": {"method": "Calculated by the harmonic theory of Allen and Feldman, in r²SCAN+rVV10 without spin, by our plane-wave PAW DFT code. That relaxed each cell's atoms again at its volume, to 0.003 eV/Å, and found its force constants by perturbation theory, at 300 eV and Γ. They were interpolated to 4×4×4 wavevectors, with the long-ranged forces of the Born charges. Those forces are left out in cells 1, 3 and 5, and the levels there are smeared by 0.05 eV. A mode's diffusivity sums its couplings to the others by the heat flux, and we gave that sum's delta function a Gaussian's standard deviation of 0.38 to 0.4 meV, which is four spacings of the lower half of the modes. The modes have Bose–Einstein statistics, and the structure is frozen at every temperature. Anharmonicity, the long free paths of sound waves, any electrons' heat and a film's interfaces are left out.", "known_error": "It usually reads low, and it failed its check on changes. For about 35 chalcogenide glasses and films at room temperature, it gave a median of about 0.75 of the measured value, and 0.6 to 1.15 for eight in ten. Most bulk selenides read about 0.7, as did Ge₂Sb₂Te₅, the best-measured film, while one laboratory's films and two Te-rich glasses mostly read high. It followed the changes among bulk Ge–Ga–Se glasses, but among like tellurides it did worse than assuming none. Other temperatures are unchecked, and many such glasses soften or crystallise below 600 K.", "numerical_tests": "In tests on about ten chalcogenide cells, another k-point moved the value at 300 K by up to 4%, and the recommended 500 eV by about 1% at most. Leaving out the Born charges' forces lowered it by 2 to 6%. VASP's force constants, with our own sum, gave 7% more in one cell. Twice the atoms moved GeSe₂'s by −1 ± 3%.", "at_300_k_w_per_m_k": 0.198, "its_standard_error_over_the_cells": 0.003, "by_cell_at_300_k_w_per_m_k": {"1": 0.196, "2": 0.191, "3": 0.192, "4": 0.201, "5": 0.194, "6": 0.212}, "thermal_diffusivity_at_300_k_mm2_per_s": 0.136, "by_temperature_w_per_m_k": {"100 K": 0.177, "150 K": 0.189, "200 K": 0.194, "250 K": 0.196, "300 K": 0.198, "400 K": 0.199, "500 K": 0.2, "600 K": 0.2}, "notes_on_the_results": {"cautions": ["Cell 2: It had an imaginary mode of 3.4 cm⁻¹ at Γ, and was pushed along that and relaxed again.", "Cell 5: Its response to a field was very uneven, or off by over 10% by the program's estimate, so it was run again without the field."]}}, "minimum_thermal_conductivity": {"method": "Cahill and Pohl's formula, for comparison, with the speeds of sound from Voigt's averages of VASP's r²SCAN+rVV10 elastic constants. For those a learned potential proposed how the ions follow a strain.", "known_error": "It reads high. For about 35 chalcogenides, the value at 300 K was a median 1.3 times the measured one, and 1.1 to 2.1 for eight in ten. Such cells' Young's moduli average about 14% under the measured ones, so the speeds are probably a little low.", "longitudinal_and_transverse_speeds_km_per_s": [2.75, 1.53], "at_300_k_w_per_m_k": 0.35, "at_high_temperature_w_per_m_k": 0.36}, "thermodynamics": {"method": "Our harmonic sums over the same r²SCAN+rVV10 modes of our DFT code, at constant volume.", "known_error": "They weren't checked against measurements. They leave out anharmonicity, expansion, the glass transition and the configurational entropy.", "heat_capacity_j_per_g_k": {"100 K": 0.22, "150 K": 0.259, "200 K": 0.277, "250 K": 0.287, "300 K": 0.292, "400 K": 0.298, "500 K": 0.301, "600 K": 0.302}, "vibrational_entropy_at_300_k_j_per_k_and_mole_of_atoms": 41.2, "zero_point_energy_mev_per_atom": 25.2}, "vibrations": {"method": "Our sums over the same harmonic r²SCAN+rVV10 modes and Allen–Feldman diffusivities of our DFT code, with the cells pooled. A participation ratio is 1 where all atoms share a mode's energy equally.", "known_error": "They weren't checked against measurements. In four cells of various glasses, VASP's wavenumbers agreed within about 5 cm⁻¹ (root mean square). So small a cell describes the lowest band poorly, and overstates a localised mode's participation ratio.", "columns": ["per cent of the modes", "their mean diffusivity in mm²/s", "per cent of the conductivity at 300 K", "their mean participation ratio at Γ", "per cent of the infrared intensity at Γ, by the Born charges of cells 2, 4 and 6"], "by_wavenumber_per_cm": {"0 to 20": [1.2, 0.737, 7.0, 0.29, 0.2], "20 to 40": [7.0, 0.354, 18.9, 0.45, 2.2], "40 to 60": [10.7, 0.257, 20.9, 0.48, 4.4], "60 to 80": [12.6, 0.198, 18.9, 0.49, 5.7], "80 to 100": [11.4, 0.148, 12.8, 0.46, 8.0], "100 to 120": [7.5, 0.101, 5.7, 0.37, 6.4], "120 to 140": [5.5, 0.078, 3.2, 0.27, 8.9], "140 to 160": [5.7, 0.064, 2.7, 0.24, 7.6], "160 to 180": [6.6, 0.053, 2.6, 0.23, 12.5], "180 to 200": [6.9, 0.051, 2.5, 0.22, 12.5], "200 to 220": [6.7, 0.041, 1.9, 0.2, 9.9], "220 to 240": [6.0, 0.036, 1.5, 0.16, 9.1], "240 to 260": [5.3, 0.027, 1.0, 0.15, 6.0], "260 to 280": [4.2, 0.015, 0.4, 0.09, 3.9], "280 to 300": [2.2, 0.007, 0.1, 0.05, 2.3], "300 to 320": [0.5, 0.001, 0.0, 0.03, 0.4]}}, "dielectric_response": {"method": "Perturbation theory in r²SCAN+rVV10 by our DFT code, on one shifted k-point, with the ions' part from the harmonic modes at Γ. One soft mode can dominate that part in a cell, so these are medians over cells 2, 4 and 6.", "known_error": "These weren't checked against measurements, and defect levels in a quenched cell's gap can inflate them. In 99 chalcogenide cells the electronic constant was a median 6% above that of a method in VASP, and the static one 9%. In cells 2, 4 and 6, the program warned that the k-points may be too few for this response.", "electronic_dielectric_constant": 14.4, "static_dielectric_constant": 28.9, "mean_born_charges_e": {"Ge": 2.13, "Se": -2.23, "Te": -1.83}}, "run_times": ["r²SCAN+rVV10 relaxation, perturbation theory and Allen–Feldman sums in our DFT code, 3 runs (100 atoms): 867 to 880 s each on 16 vCPUs (AMD EPYC).", "r²SCAN+rVV10 relaxation, perturbation theory with a field and Allen–Feldman sums in our DFT code, 4 runs (100 atoms): 1,014 to 1,817 s each on 16 vCPUs (AMD EPYC)."]}